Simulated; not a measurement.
{"formula": "NdGaO3", "space_group": "Pnma", "property": "the optical frequencies, with the atoms that move in each", "method": {"name": "lattice dynamics at Γ, starting from the crystal as relaxed in LAK", "program": "VASP 6.6.1", "run_in": "LAK", "as_run": ["VASP calculated the vibrations at Γ from displacements in LAK, for the relaxed crystal."], "in_general": "The harmonic frequencies at the zone centre of the primitive cell are calculated in the ground state's own method and magnetic order, for a metal or an insulator. They leave out the longitudinal shift, anharmonicity and the rest of the zone, so they can't show that a crystal is stable. Against 15 or more crystals' measurements, r²SCAN's and HSE06's highest frequency was typically 2 or 3% off, more if soft. Our DFT code gives the force constants, or VASP the forces on displaced atoms, from which our own scripts take them. The scripts impose the crystal's symmetry and the acoustic sum rule, and find the modes.", "caveats": ["Our PAW files hold the 4f electrons of Nd in the core, as those of a trivalent ion, so its 4f moments and levels are left out unless a method treats that shell by name."]}, "notes": ["VASP calculated the vibrations at Γ from displacements in LAK, for the relaxed crystal."], "structure": {"cell": {"a": 5.576, "b": 7.802, "c": 5.481}, "sites": [["Nd", "4c", 0.045, 0.25, 0.4893], ["Ga", "4a", 0, 0, 0], ["O", "4c", 0.4802, 0.25, 0.5827], ["O", "8d", 0.2097, 0.5441, 0.7106]], "relaxed_in": "LAK", "starting_structure": "a measured one from the Crystallography Open Database"}, "values": {"lowest_optical_vibration_at_Γ_in_cm⁻¹": 93, "highest_vibration_at_Γ_without_the_longitudinal_shift_in_cm⁻¹": 672}, "notes_on_the_results": {"notes": ["Optical vibrations at Γ in cm⁻¹, each with the element that has the largest share of its kinetic energy: 93 (89% Nd), 98 (94% Nd), 109 (98% Nd), 114 (75% Nd), 114 (77% Nd), 145 (98% Nd), 147 (90% Nd), 153 (100% Nd), 163 (79% Ga), 165 (76% Ga), 170 (93% Nd), 171 (42% Nd), 174 (43% Nd), 175 (39% Ga), 189 (97% Ga), 203 (100% O), 227 (86% O), 229 (72% Ga), 235 (100% O), 243 (71% Ga), 258 (60% Ga), 258 (58% O), 271 (57% O), 274 (67% O), 283 (58% Ga), 285 (77% Ga), 288 (100% O), 291 (70% Ga), 298 (75% Ga), 312 (68% O), 328 (98% O), 329 (84% O), 332 (97% O), 338 (98% O), 346 (92% O), 346 (83% O), 358 (99% O), 362 (100% O), 366 (99% O), 368 (87% O), 371 (100% O), 422 (88% O), 447 (100% O), 456 (100% O), 458 (95% O), 465 (100% O), 512 (97% O), 519 (100% O), 523 (98% O), 528 (90% O), 543 (95% O), 550 (98% O), 554 (99% O), 576 (99% O), 601 (97% O), 647 (100% O), 672 (100% O). In a polar crystal these are the transverse frequencies.", "Each element's frequency in cm⁻¹, if one of its atoms moved in every primitive cell, all in step, with the other atoms held, as a root mean square over sites and directions: Nd 149, Ga 245 and O 419. The root mean square of all the frequencies at Γ, with the three acoustic ones as zero, is 349 cm⁻¹."]}, "run_times": {"this_calculation": ["VASP, LAK forces in one displaced cell for Γ phonons, 20 runs (20 atoms, 36 k-points): 2.7 to 8.8 min each on 16 vCPUs, summing to 1.7 h."]}}